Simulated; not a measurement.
{"formula": "CaTeO3", "space_group": "Pnma", "property": "refractive index and optical absorption", "method": {"name": "r²SCAN by independent particles, moved to HSE06's gap, without excitons, local fields, phonons or spin–orbit coupling", "program": "dft", "known_error": "In our tests on 54 crystals with direct gaps over 1.2 eV, it missed the refractive index measured below the gap by 3% on average, while Abbe numbers were about a quarter too high, and absorption near the edge was often only half the measured."}, "notes": ["Local fields, which are strong in a molecule or a molecular ion, would lower the index most along its bonds, and can halve the birefringence. If p, d or f levels of Te form a band edge, spin–orbit coupling mixes them, which can brighten a weak or forbidden transition, though not one that parity forbids, and can shrink the spread between polarisations.", "Coordinates of k are in the reciprocal axes of the conventional cell.", "The remaining notes are on the crystal's structure and ground state.", "The gap in r²SCAN is typically 20 to 30% too narrow, by our tests."], "caution": "The crystal's structure or ground state is in some doubt; see the notes after the results.", "values": {"refractive_index_at_long_wavelengths": 1.96, "electronic_permittivity": 3.85, "refractive_index_at_589_nm": 2.01, "refractive_index_at_589_nm_by_polarisation": {"along a": 1.91, "along b": 2.05, "along c": 2.06}, "birefringence_at_long_wavelengths": 0.132, "birefringence_at_589_nm": 0.146, "abbe_number": 29, "onset_of_direct_absorption_at_1_per_μm_eV": 4.85, "onset_above_band_gap_eV": 0.15, "onset_of_direct_absorption_at_10_per_μm_eV": 5.19, "direct_absorption_at_589_nm_per_μm": 0, "efficiency_of_an_ideal_solar_cell_0.5_μm_thick_by_direct_absorption_percent": 0.0}, "structure": {"cell": {"a": 6.43, "b": 8.267, "c": 5.686}, "sites": [["Ca", "4a", 0, 0, 0], ["Te", "4c", 0.0006, 0.25, 0.4855], ["O", "4c", 0.0722, 0.25, 0.806], ["O", "8d", 0.1698, 0.0814, 0.3649]], "relaxed_in": "r²SCAN", "starting_structure": "a calculated one from the Alexandria database"}, "ground_state": {"method": "r²SCAN", "program": "dft", "energy_above_hull_meV_per_atom": 31, "magnetic_order": "none"}, "notes_on_the_results": {"notes": ["Every transition is moved up by 0.79 eV, which makes the least direct gap 4.74 eV, as in HSE06. The band gap in HSE06 is 4.70 eV, and without phonons nothing is absorbed between the two.", "The transition across r²SCAN's least direct gap, at a point near k = (0, 0.28, 0), is forbidden or nearly so: its Kane energy 2|p|²/m is under 0.01 eV. The first transition at that point whose mean Kane energy is 1 eV or more lies 0.95 eV higher.", "Some polarisation reaches 1 per μm at 4.83 eV, and at 4.99 eV all of them do, a spread of 0.16 eV. By axis, it is first reached at 4.99 eV along a, 4.92 eV along b and 4.83 eV along c.", "Up to 12 eV, the mean ε₂, smoothed by 0.1 eV, has peaks of 4.4 at 5.9 eV, 4.6 at 7.5 eV, 4.2 at 9.3 eV and 3.2 at 11.7 eV.", "The onsets share the error of HSE06's gap. In our tests on crystals other than halides to which it gave 4 to 6 eV, HSE06 missed 14 measured band gaps by 0.4 eV on average, nearly always too narrow, and 28 edges of absorption by as much, either way.", "The remaining notes are on the crystal's structure and ground state.", "The crystal lies 31 meV per atom above another structure of this formula, in space group P4_3."]}, "run_times": {"this_property": ["HSE06 single point with band energies (20 atoms, 24 k-points, bands at 4 k-points): 15 s on 16 vCPUs (Intel Xeon).", "r²SCAN single point with independent-particle optics (20 atoms, 72 k-points, 36-point k-mesh for the optics, 172 bands, k·p interpolation between the k-points): 1.8 min on 4 vCPUs (Intel Xeon).", "r²SCAN single point with independent-particle optics (20 atoms, 72 k-points, 1 k-point for the optics, 56 empty bands): 40 s on 4 vCPUs (Intel Xeon).", "Together these used 14 vCPU-minutes."]}}